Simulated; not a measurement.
{"formula": "Na2CuF5", "space_group": "Imm2", "property": "relaxed structure and formation energy", "method": {"name": "r²SCAN", "program": "dft", "known_error": "On oxides and halides in our tests, it missed measured formation enthalpies by 0.07 eV per atom and volumes by 1% on average. Its competing phases and elements may have used any of our builds. Put on one zero, their energies agreed within 0.13 meV per atom in nine of ten, but about one magnetic run in fifty ended in another state."}, "notes": ["DFT took every step of the relaxation. No distortion of lower symmetry was looked for, except any that an order of spins or orbitals brings, so the crystal may be unstable against one.", "The hull is built from a list of measured and predicted phases of these elements, in the same method. Most of those were relaxed by a learned potential and then loosely by DFT, which in a few left the potential's cell as it was.", "In our tests the cohesive energies of 22 transition metals missed by 0.4 eV per atom on average, and a compound carries its elements' errors in proportion.", "A label such as F1 counts that element's sites, in the structure's order.", "The formation energy is relative to bcc Na, fcc Cu and F₂ molecules.", "Our list of phases has no other structure of this formula, so none was compared.", "Its gap is called direct or indirect in the zone of the magnetic cell, which is twice as large as the crystal's primitive cell and folds its bands.", "r²SCAN can choose the wrong magnetic order, or give one to a crystal that really has none."], "caution": "Some of these results are doubtful; see the notes after them.", "values": {"formation_energy_eV_per_atom": -2.33, "energy_above_hull_meV_per_atom": 60, "cohesive_energy_eV_per_atom": 3.64, "band_gap_eV": 1.28, "gap_is_direct": true, "least_direct_gap_eV": 1.28, "density_g_per_cm3": 2.9, "volume_Å3_per_atom": 14.63, "magnetic_order": "antiferromagnetic", "kind_of_order_is_decided_in_this_method": true, "net_moment_μB_per_formula_unit": 0.0, "dimensions_of_bonding": 3, "is_polar": true, "nearest_neighbours_Å": {"Cu–F": 1.85, "Na–F": 2.24}, "neighbours": {"Na": "7 F (5 at 2.24 to 2.40 and 2 at 2.70 Å)", "Cu": "6 F at 1.85 to 1.89 Å [CuF₆ octahedron]", "F1": "1 Cu at 1.85 Å and 2 Na at 2.24 Å", "F2": "1 Cu at 1.86 Å and 4 Na at 2.70 Å", "F3": "2 Cu at 1.89 Å (176° apart) and 2 Na at 2.40 Å", "F4": "1 Cu at 1.88 Å and 3 Na (1 at 2.31 and 2 at 2.40 Å)"}, "shortest_distances_of_other_pairs_Å": {"Na–Cu": 3.09, "Na–Na": 3.79, "Cu–Cu": 3.79}, "lowest_mixture_of_other_formulas": [{"formula": "Na3CuF6", "space_group": "P2_1/c", "share_of_atoms": 0.625, "formation_energy_eV_per_atom": -2.532, "structure_is_from": "the Materials Project"}, {"formula": "NaCuF4", "space_group": "Cmc2_1", "share_of_atoms": 0.375, "formation_energy_eV_per_atom": -2.153, "structure_is_from": "our own calculations"}], "energy_above_that_mixture_meV_per_atom": 60, "lower_form_from_a_second_start": {"space_group": "Immm", "cell": {"a": 3.861, "b": 6.489, "c": 9.204}, "sites": [["Na", "4i", 0, 0, 0.3143], ["Cu", "2b", 0, 0.5, 0.5], ["F", "2a", 0, 0, 0], ["F", "4h", 0, 0.214, 0.5], ["F", "4j", 0.5, 0, 0.2042]]}}, "structure": {"cell": {"a": 3.787, "b": 8.217, "c": 7.525}, "sites": [["Na", "4d", 0, 0.2691, 0], ["Cu", "2a", 0, 0, 0.2956], ["F", "2a", 0, 0, 0.0496], ["F", "2a", 0, 0, 0.5433], ["F", "2b", 0, 0.5, 0.8053], ["F", "4d", 0, 0.2283, 0.3031]], "relaxed_in": "r²SCAN", "before_relaxation": {"source": "a calculated one from the Alexandria database", "space_group": "Imm2", "cell": {"a": 3.982, "b": 8.593, "c": 7.14}, "sites": [["Na", "4d", 0, 0.2595, 0], ["Cu", "2a", 0, 0, 0.3187], ["F", "2a", 0, 0, 0.0588], ["F", "2a", 0, 0, 0.5774], ["F", "2b", 0, 0.5, 0.8282], ["F", "4d", 0, 0.224, 0.322]]}}, "notes_on_the_results": {"notes": ["Through its 7 F, Na shares faces with 1 Na and 2 Cu, edges with 2 Na and 1 Cu, and corners with 7 Na. Through its 6 F, Cu shares faces with 4 Na, edges with 2 Na, and corners with 2 Cu (Cu–F–Cu 176°).", "Started from a learned potential's guess instead, DFT relaxes the crystal into another form, with space group Immm and 14.41 Å³ per atom, which is 11 meV per atom lower, and which the energy above the hull doesn't count. That form is antiferromagnetic, with moments of up to 1.17 μB within atomic spheres.", "Neighbours in that form: Na has 5 F (2 at 2.18, 2 at 2.20 and 1 at 2.89 Å) [2 more F at 3.25 Å]. Cu has 6 F (2 at 1.86, 2 at 1.88 and 2 at 1.93 Å) [CuF₆ octahedron]. F1 has 2 Cu at 1.93 Å (180° apart) and 2 Na at 2.89 Å. F2 has 1 Cu at 1.86 Å and 2 Na at 2.20 Å. F3 has 1 Cu at 1.88 Å and 2 Na at 2.18 Å. The shortest Na–Na distance is 3.42 Å, Na–Cu 3.48 Å and Cu–Cu 3.86 Å.", "The other values and the later notes are of the crystal, and not of that form.", "Without a U, the gap in r²SCAN of a compound with moments on an open d shell can be several times too narrow."]}, "run_times": {"relaxation_and_ground_state": ["The learned potential PET-MAD, first guess at the structure, which DFT may not use (8 atoms): 14 s on 4 vCPUs (AMD EPYC).", "r²SCAN single point, 13 runs: from 9 s (8 atoms, 288 k-points, light settings) to 40 s (8 atoms, 360 k-points, spin-polarised) on 4 vCPUs (Intel Xeon), summing to 4.9 min.", "r²SCAN single point, 9 runs (spin-polarised): from 8 s (16 atoms, 150 k-points, light settings) to 28 s (16 atoms, 175 k-points) on 16 vCPUs, summing to 2.0 min.", "r²SCAN relaxation, 7 runs (spin-polarised): from 11 s (8 atoms, 160 k-points, 3 steps) to 23 s (8 atoms, 360 k-points, 10 steps) on 16 vCPUs, summing to 1.8 min.", "r²SCAN single point with band energies, 3 runs (16 atoms, 175 k-points, spin-polarised): from 19 s (bands at 17 k-points) to 32 s (bands at 107 k-points) on 16 vCPUs (Intel Xeon), summing to 79 s.", "Together these used 1.7 vCPU-hours."]}}